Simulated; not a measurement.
{"formula": "Bi2Sn2O7", "space_group": "Fd-3m", "property": "phonon spectrum", "method": {"name": "harmonic phonons by finite displacements in r²SCAN", "program": "Our DFT code for the forces and phonopy 4.13 for the interpolation, with our own scripts for the force constants and sums", "known_error": "In our tests of r²SCAN, 11 of 136 crystals with a measured structure had an imaginary mode, and in 7 crystals whose lowest mode was at 20i to 73i cm⁻¹, VASP's lay within 9 cm⁻¹ of it."}, "notes": ["The force constants are from frozen waves at 3 distinct wavevectors, on a superlattice that is at least 15 Å across.", "The LO–TO splitting is from Born charges and ε∞ found by perturbation theory in our DFT code with r²SCAN.", "The zone's boundary is listed only where a wave doubles the cell.", "The dispersion's lines are in the reciprocal axes of the conventional cell, and run from Γ up to the wave that doubles the primitive cell. A point with * is interpolated, which is least sure for the lowest branches, and can make a real mode imaginary. At ζ = 0 the longitudinal modes have their shift for that direction.", "A negative frequency is an imaginary one.", "The vibrations are calculated without spin–orbit coupling, which can shift them with such heavy atoms.", "The remaining notes are on the crystal's structure and ground state.", "A real form can lie above another if it is made at high pressure or temperature. DFT can also misrank two forms, as r²SCAN puts rutile above anatase, and hcp Co above bcc.", "With spin–orbit coupling a gap in r²SCAN is usually too narrow, so it needn't be nearer the real one than the gap without."], "caution": "Some of these results are doubtful; see the notes after them.", "structure": {"origin_choice": 2, "cell": {"a": 10.625}, "sites": [["Bi", "16c", 0, 0, 0], ["Sn", "16d", 0.5, 0.5, 0.5], ["O", "8a", 0.125, 0.125, 0.125], ["O", "48f", 0.4191, 0.125, 0.125]], "relaxed_in": "r²SCAN", "starting_structure": "a calculated one from the Materials Project"}, "values": {"has_imaginary_modes": true, "most_imaginary_frequency_cm-1": -77, "most_imaginary_at": "Γ", "highest_frequency_cm-1": 731, "optical_frequencies_at_gamma_cm-1": [-77, -77, -77, -46, -46, -46, 68, 68, 95, 95, 95, 139, 139, 142, 142, 142, 151, 151, 151, 187, 187, 187, 203, 212, 212, 212, 226, 226, 226, 258, 280, 280, 280, 305, 305, 305, 320, 320, 335, 335, 335, 340, 340, 391, 391, 391, 437, 470, 492, 492, 492, 526, 526, 526, 593, 593, 593, 670, 670, 670, 714, 714, 714], "frequencies_at_zone_boundary_cm-1": {"L": [-75, -45, -45, -10, -10, 61, 61, 84, 84, 88, 88, 99, 125, 135, 139, 139, 157, 157, 165, 168, 168, 175, 181, 181, 189, 191, 191, 219, 221, 241, 253, 257, 257, 274, 274, 287, 287, 301, 314, 314, 319, 344, 344, 355, 355, 367, 377, 377, 444, 444, 476, 488, 488, 496, 525, 554, 554, 592, 592, 635, 642, 642, 670, 721, 721, 727], "X": [-57, -57, -26, -26, 41, 41, 79, 79, 98, 98, 101, 101, 127, 127, 152, 152, 154, 154, 158, 158, 174, 174, 183, 183, 194, 194, 223, 223, 227, 227, 236, 236, 272, 272, 273, 273, 306, 306, 323, 323, 334, 334, 346, 346, 353, 353, 367, 367, 446, 446, 478, 478, 495, 495, 533, 533, 574, 574, 611, 611, 655, 655, 685, 685, 730, 730]}, "dispersion_cm-1": {"(ζ, 0, 0)": {"ζ = 0": [-77, -77, -77, -46, -46, 0, 0, 0, 35, 68, 68, 95, 95, 97, 139, 139, 142, 142, 142, 151, 151, 166, 187, 187, 203, 212, 212, 212, 226, 226, 226, 258, 258, 280, 280, 280, 305, 305, 312, 320, 320, 335, 335, 340, 340, 391, 391, 391, 437, 470, 471, 492, 492, 492, 526, 526, 526, 593, 593, 648, 670, 670, 670, 714, 714, 714], "ζ = 1/2*": [-65, -65, -65, -15, -15, 52, 56, 56, 79, 83, 96, 96, 108, 119, 133, 133, 148, 150, 165, 165, 166, 178, 178, 189, 201, 202, 202, 223, 226, 246, 247, 247, 256, 260, 269, 278, 278, 305, 305, 318, 334, 336, 336, 337, 353, 383, 383, 384, 440, 451, 486, 486, 490, 496, 529, 529, 554, 584, 584, 655, 660, 661, 661, 706, 724, 724], "ζ = 1": [-57, -57, -26, -26, 41, 41, 79, 79, 98, 98, 101, 101, 127, 127, 152, 152, 154, 154, 158, 158, 174, 174, 183, 183, 194, 194, 223, 223, 227, 227, 236, 236, 272, 272, 273, 273, 306, 306, 323, 323, 334, 334, 346, 346, 353, 353, 367, 367, 446, 446, 478, 478, 495, 495, 533, 533, 574, 574, 611, 611, 655, 655, 685, 685, 730, 730]}, "(ζ, ζ, 0)": {"ζ = 0": [-77, -77, -77, -46, -46, 0, 0, 0, 35, 68, 68, 95, 95, 97, 139, 139, 142, 142, 142, 151, 151, 166, 187, 187, 203, 212, 212, 212, 226, 226, 226, 258, 258, 280, 280, 280, 305, 305, 312, 320, 320, 335, 335, 340, 340, 391, 391, 391, 437, 470, 471, 492, 492, 492, 526, 526, 526, 593, 593, 648, 670, 670, 670, 714, 714, 714], "ζ = 1/2*": [-69, -59, -31, -22, 6, 60, 72, 81, 81, 91, 94, 102, 121, 130, 133, 135, 146, 160, 163, 165, 175, 182, 184, 187, 202, 203, 203, 224, 224, 238, 246, 254, 260, 266, 269, 282, 287, 295, 295, 320, 329, 338, 343, 344, 358, 369, 377, 378, 443, 446, 484, 488, 489, 491, 531, 542, 552, 595, 601, 616, 646, 664, 666, 713, 721, 729], "ζ = 1": [-57, -57, -26, -26, 41, 41, 79, 79, 98, 98, 101, 101, 127, 127, 152, 152, 154, 154, 158, 158, 174, 174, 183, 183, 194, 194, 223, 223, 227, 227, 236, 236, 272, 272, 273, 273, 306, 306, 323, 323, 334, 334, 346, 346, 353, 353, 367, 367, 446, 446, 478, 478, 495, 495, 533, 533, 574, 574, 611, 611, 655, 655, 685, 685, 730, 730]}, "(ζ, ζ, ζ)": {"ζ = 0": [-77, -77, -77, -46, -46, 0, 0, 0, 35, 68, 68, 95, 95, 97, 139, 139, 142, 142, 142, 151, 151, 166, 187, 187, 203, 212, 212, 212, 226, 226, 226, 258, 258, 280, 280, 280, 305, 305, 312, 320, 320, 335, 335, 340, 340, 391, 391, 391, 437, 470, 471, 492, 492, 492, 526, 526, 526, 593, 593, 648, 670, 670, 670, 714, 714, 714], "ζ = 1/4*": [-76, -63, -63, -29, -29, 49, 49, 68, 68, 71, 94, 94, 101, 117, 138, 142, 142, 151, 151, 157, 157, 184, 184, 191, 195, 206, 206, 215, 224, 242, 242, 244, 257, 274, 277, 277, 287, 287, 316, 320, 320, 337, 337, 349, 349, 384, 386, 386, 440, 452, 486, 490, 490, 492, 526, 539, 539, 593, 593, 641, 657, 657, 670, 718, 718, 721], "ζ = 1/2": [-75, -45, -45, -10, -10, 61, 61, 84, 84, 88, 88, 99, 125, 135, 139, 139, 157, 157, 165, 168, 168, 175, 181, 181, 189, 191, 191, 219, 221, 241, 253, 257, 257, 274, 274, 287, 287, 301, 314, 314, 319, 344, 344, 355, 355, 367, 377, 377, 444, 444, 476, 488, 488, 496, 525, 554, 554, 592, 592, 635, 642, 642, 670, 721, 721, 727]}}, "density_of_states": {"bin_width_cm-1": 40, "percent_of_modes": [1, 4, 7, 9, 11, 7, 8, 6, 9, 4, 0, 3, 6, 4, 3, 2, 4, 2, 3], "percent_imaginary": 6.3}, "mean_frequency_cm-1": null, "zero_point_energy_meV_per_atom": null, "vibrational_entropy_J_per_K_mol_atoms": null, "isochoric_heat_capacity_J_per_K_mol_atoms": null}, "ground_state": {"method": "r²SCAN", "program": "our DFT code", "energy_above_hull_meV_per_atom": 22, "magnetic_order": "none"}, "notes_on_the_results": {"notes": ["There are imaginary modes at 3 of the 3 wavevectors that were calculated. The lowest calculated mode is 77i cm⁻¹ at Γ. It has 92% of its kinetic energy on Bi. Bi moves furthest. So the crystal would distort at 0 K, unless zero-point motion prevents it. Heat can make such a structure stable, which harmonic phonons can't show.", "The optical frequencies at Γ are without the shift of the longitudinal modes, which takes none above the highest.", "The sums over the modes don't count as values, since they need every mode to be real. With every imaginary mode, which is 6.3% of all, taken as a real one of the same size, the sums over the zone give a mean frequency of 303 cm⁻¹, a zero-point energy of 56.3 meV per atom, and at 298 K an entropy of 25.2 and a heat capacity of 20.2 J/(K·mol of atoms). The lowest gap in the spectrum runs from 391 to 437 cm⁻¹.", "The remaining notes are on the crystal's structure and ground state.", "The crystal lies 22 meV per atom above another structure of this formula, one from OQMD in space group Cc.", "Without spin–orbit coupling, a wide gap in r²SCAN of an oxide of Bi is typically within about 10% of the measured edge of absorption."]}, "run_times": {"this_property": ["Our DFT code, r²SCAN single point (22 atoms, 4×4×4 k-mesh): 7 s on 4 vCPUs (AMD EPYC).", "Our DFT code, r²SCAN single point, 19 runs: from 11 s (22 atoms, 4×4×4 k-mesh) to 60 s (44 atoms, 32 k-points) on 16 vCPUs, summing to 9.3 min.", "Our DFT code, r²SCAN DFPT permittivity and Born charges with their ground state (22 atoms, 3×3×3 k-mesh, 4×4×4 k-mesh for the field's response in a reduced basis): 97 s on 16 vCPUs (AMD EPYC).", "phonopy, phonon spectrum and thermal properties from given force constants (22 atoms): 6 s on 4 vCPUs (AMD EPYC).", "phonopy, phonon density of states from given force constants (22 atoms): 3 s on 4 vCPUs (AMD EPYC).", "phonopy, phonon dispersion from given force constants (22 atoms): 2 s on 4 vCPUs (AMD EPYC).", "Together these used 2.9 vCPU-hours."]}}